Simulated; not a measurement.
{"formula": "Zn7P10", "space_group": "Fdd2", "property": "point defect", "of": {"defect": "Si on P's site", "site": ["P", "16b", 0.0497, 0.3696, 0.5967]}, "method": {"name": "DD-RSH-CAM supercell at one k-point, with the atoms held where r²SCAN left them after a search in PBEsol, and corrected for its size", "program": "VASP 6.6.1, with our DFT code for the band gap and the permittivities, and pydefect 0.10.1 for the correction", "known_error": "Four deep acceptors' levels were 0.4 to 1.2 eV deeper than measured."}, "notes": ["Charges from +1 to −1 were calculated, in a supercell of 102 atoms whose images lie 12.6 Å apart. There, at one mean-value k-point, away from Γ, VASP relaxed eleven defect structures with PBEsol, and then, with r²SCAN, the best at each charge that the defect held. A relaxation stops, often at its first step in the second functional, once it is predicted to gain under 4 meV more in the first or 8 meV in the second, and that gain is counted. One that runs out of steps may have up to 50 meV left. The size correction (after Kumagai and Oba) uses a static permittivity of 18 to 20 by axis. Of three sites it is on the one that is lowest at a charge of −1, by 0.19 and 0.82 eV in PBEsol. Its other charges were started only there, and on another site its levels may differ. Of the five sites that P has, only three were calculated.", "VASP then ran DD-RSH-CAM on four of the defect's structures and on the perfect cell, with the atoms held. Those are the states that were stable in r²SCAN or might become so, and the hybrid hasn't tested any other charge. The valence-band top is the perfect cell's highest level, moved by r²SCAN's step from its k-point to the true top, and the gap of 2.1 eV is DD-RSH-CAM's by our DFT code. DD-RSH-CAM's share of exact exchange falls from 100% at short range to 8% at long range, which is the inverse of the crystal's electronic permittivity, and is half way between at 0.4 Å.", "Only the nearest neighbours are listed, so longer bonds may be left out.", "The remaining notes are on the crystal's structure and ground state.", "The gap in r²SCAN is typically 20 to 30% too narrow, by our tests."], "caution": "Some of these results are doubtful; see the notes after them.", "values": {"host_band_gap_eV": 2.07, "stable_charges": [1, 0, -1], "transition_levels": [{"charges": "+1/0", "above_valence_band_eV": 0.38, "below_conduction_band_eV": 1.69}, {"charges": "0/-1", "above_valence_band_eV": 0.47, "below_conduction_band_eV": 1.6}]}, "structure": {"cell": {"a": 21.507, "b": 26.074, "c": 4.36}, "sites": [["Zn", "8a", 0, 0, 0], ["Zn", "16b", 0.0002, 0.2019, 0.4709], ["Zn", "16b", 0.1117, 0.2896, 0.6666], ["Zn", "16b", 0.1204, 0.4226, 0.2698], ["P", "16b", 0.036, 0.1376, 0.821], ["P", "16b", 0.0416, 0.0611, 0.6375], ["P", "16b", 0.0439, 0.4402, 0.8615], ["P", "16b", 0.0497, 0.3696, 0.5967], ["P", "16b", 0.0798, 0.2482, 0.2149]], "relaxed_in": "r²SCAN", "starting_structure": "a calculated one from the Materials Cloud three-dimensional crystals database, as copied in the data set Massive Atomic Diversity"}, "ground_state": {"method": "r²SCAN", "program": "our DFT code", "energy_above_hull_meV_per_atom": 71, "magnetic_order": "none"}, "notes_on_the_results": {"notes": ["As the Fermi level rises through the gap, the defect's charge goes from +1 to 0, then −1. (+1/0) lies 0.38 eV above the valence-band top and 1.69 eV below the conduction-band bottom. (0/−1) lies 0.47 eV above the valence-band top and 1.60 eV below the conduction-band bottom.", "Counting from the valence-band top, the study from r²SCAN's energies, in HSE06's gap of 2.1 eV, has (+1/0) at 0.49 eV; (0/−1) at 0.52 eV. That puts (+1/0) 1.63 eV and (0/−1) 1.59 eV below HSE06's conduction-band bottom.", "At a charge of −1, it has 2 P at 2.23 Å and 3 Zn at 2.42 to 2.60 Å, where P had 2 P at 2.18 to 2.21 Å and 3 Zn at 2.49 to 2.70 Å. At a charge of 0, with one unpaired electron, it has 2 P at 2.23 Å and 3 Zn at 2.42 to 2.65 Å, where P had 2 P at 2.18 to 2.21 Å and 3 Zn at 2.49 to 2.70 Å. At a charge of +1, it has 3 P at 2.25 to 2.55 Å and 2 Zn at 2.47 to 2.56 Å, where P had 2 P at 2.18 to 2.21 Å and 3 Zn at 2.49 to 2.70 Å (of which 1 Zn is now 3.87 Å away), and lies 0.9 Å off the site.", "The charge 0 is stable by only 0.04 eV, which is within this method's error, so it may not be stable at all."]}, "run_times": {"this_property": ["Our DFT code, r²SCAN DFPT permittivity and Born charges with their ground state (34 atoms, 36 k-points, 243-point k-mesh for the density and further k-points of its own for the field's response): 4.0 min on 16 vCPUs (AMD EPYC).", "Our DFT code, RPA@r²SCAN dielectric matrix at one q-point with its ground state (34 atoms, 3 k-points, 2,550 empty bands, 100 eV screening cutoff): 7.3 min on 16 vCPUs (AMD EPYC).", "Our DFT code, DD-RSH-CAM single point (34 atoms, 24 k-points): 2.6 min on 32 vCPUs (AMD EPYC).", "Our DFT code, DD-RSH-CAM's screened stand-in single point with band energies (34 atoms, 24 k-points, bands at 4 k-points): 5.3 min on 32 vCPUs (AMD EPYC).", "Our DFT code, r²SCAN single point (34 atoms, 24 k-points): 27 s on 4 vCPUs (AMD EPYC).", "Our DFT code, HSE06 single point with band energies (34 atoms, 24 k-points, bands at 4 k-points): 5.6 min on 32 vCPUs (AMD EPYC).", "Our DFT code, r²SCAN single point with band energies (34 atoms, 40 k-points, bands at 4 k-points): 17 s on 16 vCPUs (AMD EPYC).", "Our DFT code, r²SCAN DFPT Γ-point phonons, permittivity and Born charges with their ground state (34 atoms, 36 k-points, 243-point k-mesh for the density and further k-points of its own for the field's response): 6.6 min on 16 vCPUs (AMD EPYC).", "pydefect, finite-size charge corrections, 33 runs: 2 to 4 s each on 4 vCPUs (AMD EPYC), summing to 84 s.", "Its runs, timed or not, include those on the perfect crystal, and the semilocal search for the defect's structures."]}}